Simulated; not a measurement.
{"step": "CH2CCH* → CH2CC* + H*", "face": "Ni₂Al₃(10-11)", "about": "Part of a network of reactions for the thermal atomic layer deposition of Ni2Al3 on itself. The slab was cut from the crystal at rev-vdW-DF2's lattice (a = 4.023, c = 4.895 Å), and is 8.5 Å thick, with its lowest 56% of atoms held and Al outermost. In rev-vdW-DF2 it had the lowest surface energy of 27 endings of 9 low-index faces that aren't polar, each in its smallest cell, at chemical potentials midway between those of the film's equilibria with its two neighbouring solids. In rev-vdW-DF2's tests of this slab with Cl, CO and an adatom, a finer k-mesh than the energies' moved an energy of adsorption by up to 0.01 eV (0.9%), a wider cell (where the site was the same) by 0.01 eV (0.9%), and more held layers by 0.04 eV (2.9%), where the percentages are of those energies' mean size.", "method": "Plane-wave PAW DFT in our DFT code. rev-vdW-DF2 made the structures and vibrations, from starts that learned potentials proposed, and r²SCAN+rVV10, optB88-vdW and RPBE are single points on those structures. optB88-vdW is close kin to rev-vdW-DF2, so their agreement shows little, and RPBE has no dispersion, so it binds large fragments too weakly. A star marks what is adsorbed. Each fragment is alone in its cell on a clean face, where a film that grows is crowded and rough. Energies are electronic, with no zero-point energy unless they say so. The slab is Al60Ni30, with its lowest 50 atoms held, in a cell of 1.21 nm² by 25 Å, with a dipole correction. Its k-mesh is 2×2 shifted for structures and 3×3 for energies, which are extrapolated from a Gaussian smearing of 0.2 eV. Each energy had a search for lower electronic states. rev-vdW-DF2's also tested for a magnet, and the other methods have spin only where it found one. Wavenumbers are with the slab held still, so by the reduced mass the stretch of a bond to one of its atoms is too low, by up to about half where that atom is much the lighter. Reactants and products are each at their lowest found, and apart, from runs that aren't among those timed here. Atoms count as bonded within 1.22 times the sum of their covalent radii plus 0.1 Å, and hollows of different stacking aren't told apart.", "search": "The learned potential PET-MAD began 18 scans and 40 guesses with the bonds half made, and refined the lowest, which it also tried at 24 other places. Another learned potential climbed from 32 copies of the lowest tops. DFT tried 3 of the lowest paths, and a lower one may exist. Moves between sites and conformers are taken to be faster than the step. One calculator jumped between all these structures, which is the likely cause of any warning on its trajectory's energy.", "known_errors": ["Against 15 barriers of small molecules on Ru, Rh, Ir and NiAl, derived from measurements (three are those of functionals that match molecular beams, one of them RPBE), the mean absolute error was 0.41 eV (46% of the mean size) in rev-vdW-DF2, 0.50 (55%) in r²SCAN+rVV10, 0.35 (39%) in optB88-vdW and 0.16 (18%) in RPBE. On average rev-vdW-DF2 put the 7 from the gas 0.56 eV (77%) too low, the 5 splittings on the surface 0.29 eV (31%) too low and the 3 recombinations 0.28 eV (22%) too high. In rev-vdW-DF2, 29 differences between them of over 0.2 eV (0.87 on average) were 58% off, and 86% had the right sign. So rev-vdW-DF2 missed our pass mark (0.2 eV and 25%, with differences under 50% off and 85% right in sign). RPBE met it. Trends between faces are barely tested. No measured case had a halogen, a precursor or a large ligand, or was on Mo or a silicide.", "A random 162 steps were searched again on PET-MAD alone, about three times as hard and from another seed. In rev-vdW-DF2 its top was over 0.1 eV lower (about 14% of a typical barrier) in 24, and that much higher in 11. Only 10 of the lower ones were converged saddles that lead to the products, and those were at most 0.5 eV lower.", "As a test of the program alone, VASP made r²SCAN+rVV10 single points on the same structures for 1099 steps of smaller fragments without spin. Its barriers differed from our DFT code's by a mean 0.004 eV (0.6% of their mean size), and by at most 0.03."], "outcome": "The top is a saddle that was converged on DFT's forces, with a negative curvature along its mode. DFT relaxations from its two sides gave the structures before and after it. Those could stop at 0.05 eV/Å, so either may be a shelf and no true minimum.", "top_above_the_reactants_eV": {"rev-vdW-DF2": 1.57, "r²SCAN+rVV10": 1.62, "optB88-vdW": 1.55, "RPBE": 1.62, "range": "0.07 eV, 4% of their mean size (0.07 eV without RPBE)"}, "reaction_energy_eV": {"rev-vdW-DF2": 0.5, "r²SCAN+rVV10": 0.51, "optB88-vdW": 0.44, "RPBE": 0.54, "range": "0.10 eV, 20% of their mean size (0.07 eV without RPBE)", "signs": "agree"}, "rates": {"about": "By transition-state theory, at kT/h over the highest in free energy of the top and the two sides, with no tunnelling, diffusion or count of equivalent paths. Where two fragments meet, a constant is per site, and is to be multiplied by both coverages. The adsorbate's atoms vibrate harmonically on a rigid slab, with imaginary modes and those under 50 cm⁻¹ raised to that, which understates the entropy of what is loosely bound.", "°C": [200, 300, 400], "forward": {"rev-vdW-DF2_zero_point_change_to_the_top_eV": -0.16, "rev-vdW-DF2_prefactor_over_the_top_at_300_°C_per_s": "1.9e+13", "log10_rate_constant_per_s": {"rev-vdW-DF2": [-1.8, 0.9, 2.8], "r²SCAN+rVV10": [-2.3, 0.5, 2.4], "optB88-vdW": [-1.6, 1.1, 3.0], "RPBE": [-2.3, 0.5, 2.4], "range": [0.7, 0.6, 0.6], "range_without_RPBE": [0.7, 0.6, 0.6]}}, "backward": {"rev-vdW-DF2_zero_point_change_to_the_top_eV": -0.04, "rev-vdW-DF2_prefactor_over_the_top_at_300_°C_per_s": "1.2e+13", "log10_rate_constant_per_s": {"rev-vdW-DF2": [2.1, 4.1, 5.5], "r²SCAN+rVV10": [1.6, 3.7, 5.1], "optB88-vdW": [1.6, 3.7, 5.1], "RPBE": [1.9, 3.9, 5.3], "range": [0.5, 0.4, 0.4], "range_without_RPBE": [0.5, 0.4, 0.4]}}}, "in_rev-vdW-DF2": {"apart": {"CH2CCH*": "C to 2 Al (×2); C to 1 Al", "CH2CC*": "C to 3 Al; C to 2 Al; C to 1 Al", "H*": "H to 1 Al"}, "along_the_path": {"before": {"eV_against_the_top_on_the_structures_mesh": -1.49, "parting_C1–H2_Å": 1.11, "bonded": "C to 2 Al (×2); C to 1 Al"}, "top": {"eV_against_the_top_on_the_structures_mesh": 0.0, "parting_C1–H2_Å": 1.98, "bonded": "C to 3 Al; H to 1 Al; C to 2 Al; C to 1 Al"}, "after": {"eV_against_the_top_on_the_structures_mesh": -0.9, "parting_C1–H2_Å": 4.22, "bonded": "C to 3 Al; H to 1 Al; C to 2 Al; C to 1 Al"}}, "at_the_top": {"bonds_to_the_slab_Å": {"C1–Al(s)": [1.92, 2.25, 2.41], "H2–Al(s)": [1.67], "C3–Al(s)": [2.12, 2.36], "C4–Al(s)": [2.08]}, "own_bonds_Å": {"C1–C3": 1.32, "C3–C4": 1.43, "C4–H5": 1.1, "C4–H6": 1.1}, "bader_charge_e": -2.64, "bader_charges_e": {"C1": -1.08, "H2": -0.54, "C3": -0.61, "C4": -0.48, "H5": 0.04, "H6": 0.02}, "work_function_eV": {"clean": 3.87, "with_it": 3.97}, "largest_move_of_a_slab_atom_Å": 0.52, "wavenumbers_cm-1": "586i 176 199 254 298 367 466 491 568 683 839 1024 1042 1385 1512 1576 2962 3049", "structure_Å": "C1 0.00 0.00 1.20; H2 1.74 -0.74 1.76; C3 -0.13 1.23 1.66; C4 0.77 2.20 2.20; H5 1.55 1.79 2.86; H6 0.34 3.15 2.55; Al(s) 1.89 -0.54 0.10; Al(s) -1.49 1.52 0.07; Al(s) -0.80 -1.28 0.00; Al(s) 1.35 2.39 0.22"}}, "run_times": ["a search for a fragment's poses with the learned potential PET-MAD (96 atoms): 714 s on 16 vCPUs (Intel Xeon).", "a search for a step's saddles with the learned potential PET-MAD (96 atoms): 1,420 s on 16 vCPUs (Intel Xeon).", "rev-vdW-DF2 search for a saddle and its ends in our DFT code, with the learned potential PET-MAD choosing the steps (96 atoms): 1,101 s on 16 vCPUs (AMD EPYC).", "rev-vdW-DF2 relaxation of a slab in our DFT code (90 atoms): 31 s on 16 vCPUs (AMD EPYC).", "rev-vdW-DF2 single point on a slab in our DFT code, with a search for lower electronic states, 3 runs (90 to 96 atoms): 43 to 650 s each on 16 vCPUs (Intel Xeon).", "r²SCAN+rVV10 single point on a slab in our DFT code, with a search for lower electronic states, 2 runs (90 to 96 atoms): 132 to 135 s each on 16 vCPUs (AMD EPYC).", "optB88-vdW single point on a slab in our DFT code, with a search for lower electronic states, 2 runs (90 to 96 atoms): 32 to 41 s each on 16 vCPUs (AMD EPYC).", "RPBE single point on a slab in our DFT code, with a search for lower electronic states, 2 runs (90 to 96 atoms): 42 to 111 s each on 16 vCPUs (AMD EPYC, Intel Xeon).", "searches for saddles and their ends with a learned potential, and not DFT (96 atoms): 14 s on one shared H100.", "rev-vdW-DF2 force constants of an adsorbate by finite differences in our DFT code (96 atoms): 706 s on 16 vCPUs (Intel Xeon)."]}